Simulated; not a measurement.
{"formula": "C12H12Ag2N8Zn", "space_group": "P-42_1c", "property": "refractive index and optical absorption", "method": {"name": "r²SCAN+rVV10 by independent particles, moved to HSE06's gap, without excitons, local fields, phonons or spin–orbit coupling", "program": "dft", "known_error": "In our tests on 54 crystals with direct gaps over 1.2 eV, it missed the refractive index measured below the gap by 3% on average, while Abbe numbers were about a quarter too high, and absorption near the edge was often only half the measured."}, "notes": ["The remaining notes are on the crystal's structure and ground state.", "The gap in r²SCAN+rVV10 is typically 20 to 30% too narrow, by our tests."], "caution": "The crystal's structure or ground state is in some doubt; see the notes after the results.", "structure": {"cell": {"a": 11.285, "c": 5.966}, "sites": [["Ag", "4d", 0, 0.5, 0.1448], ["Zn", "2a", 0, 0, 0], ["C", "8e", 0.0163, 0.245, 0.8123], ["C", "8e", 0.1258, 0.8533, 0.656], ["C", "8e", 0.1218, 0.7427, 0.5613], ["N", "8e", -0.0381, 0.1397, 0.8149], ["N", "8e", 0.0311, 0.6807, 0.6614], ["H", "8e", 0.0724, 0.183, 0.3795], ["H", "8e", 0.091, 0.267, 0.9178], ["H", "8e", 0.1757, 0.7045, 0.4308]], "relaxed_in": "r²SCAN+rVV10", "starting_structure": "a measured one from the Crystallography Open Database"}, "values": {"refractive_index_at_long_wavelengths": 1.78, "electronic_permittivity": 3.16, "refractive_index_at_589_nm": 1.81, "refractive_index_at_589_nm_by_polarisation": {"across c": 1.82, "along c": 1.81}, "birefringence_at_long_wavelengths": 0.015, "birefringence_at_589_nm": 0.01, "abbe_number": 31, "onset_of_direct_absorption_at_1_per_μm_eV": 4.99, "onset_above_band_gap_eV": 0.01, "onset_of_direct_absorption_at_10_per_μm_eV": 5.16, "direct_absorption_at_589_nm_per_μm": 0, "efficiency_of_an_ideal_solar_cell_0.5_μm_thick_by_direct_absorption_percent": 0.0}, "ground_state": {"method": "r²SCAN+rVV10", "program": "dft", "energy_above_hull_meV_per_atom": 181, "magnetic_order": "none"}, "notes_on_the_results": {"notes": ["Every transition is moved up by 1.03 eV, which makes the least direct gap 4.99 eV, as in HSE06. That is also its band gap, to within 0.02 eV.", "The transition across r²SCAN+rVV10's least direct gap, at M, is weak: its Kane energy 2|p|²/m is 0.20 eV, as a mean over polarisations (0.30 across c and 0.00 along c). Several states lie at each end, and the Kane energy is summed over those at one end. The first transition at that point whose mean Kane energy is 1 eV or more lies 0.18 eV higher.", "Up to 12 eV, the mean ε₂, smoothed by 0.1 eV, has peaks of 1.1 at 5.3 eV, 4.7 at 6.6 eV, 5.4 at 7.1 eV and 2.8 at 8.7 eV.", "The onsets share the error of HSE06's gap. In our tests on crystals other than halides to which it gave 4 to 6 eV, HSE06 missed 14 measured band gaps by 0.4 eV on average, nearly always too narrow, and 28 edges of absorption by as much, either way.", "The remaining notes are on the crystal's structure and ground state.", "The crystal's relaxation moved far from the starting structure.", "Its volume ends 6% smaller than in the measured structure from which it began."]}, "run_times": {"this_property": ["HSE06 single point with band energies (70 atoms, 8 k-points, bands at 3 k-points): 41 s on 32 vCPUs (AMD EPYC).", "r²SCAN+rVV10 single point with independent-particle optics (70 atoms, 24 k-points, 12-point k-mesh for the optics, 328 bands, k·p interpolation between the k-points): 67 s on 16 vCPUs (AMD EPYC).", "r²SCAN+rVV10 single point with independent-particle optics (70 atoms, 24 k-points, 1 k-point for the optics, 109 empty bands): 42 s on 16 vCPUs (AMD EPYC).", "Together these used 51 vCPU-minutes."]}}